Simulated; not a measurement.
{"property": "core-level binding energies and their shifts (XPS)", "surface": "amorphous SiO₂ with 4.1 OH per nm²", "species": "CO2 (carbon dioxide), after a reaction on the surface. Its C is bonded to 1 O of the surface; 1 of its O is bonded to 1 Si of the surface. It has gone into one of the slab's bonds. Within the slab 1 Si–O bond opened.", "structure_from": "r²SCAN+rVV10 in our DFT code relaxed it, after a search with a learned potential. That search was for the whole adsorbate and met this product on the way, so other products may lie lower, and the barrier to it wasn't calculated. In that functional it lies at -0.48 eV from the clean slab and the free adsorbate.", "series": ["Core levels of the products of the adsorption of oxidants on amorphous SiO₂ with 4.1 OH per nm², changing the oxidant", "Core levels of the products of the adsorption of CO2 on hydroxylated amorphous oxides, changing the oxide", "Core levels of the products of the adsorption of CO2 on hydroxylated SiO₂, changing its form and face", "Core levels of the products of the adsorption of CO2 on the metals, nitrides and oxides that meet in selective deposition, changing the surface", "Core levels of the products of the adsorption of CO2 on amorphous SiO₂, changing how the surface is ended"], "slab": "The slab was cut from a glass that the learned potential PET-MAD-S 1.6 quenched from the melt, and that r²SCAN+rVV10 relaxed to zero stress. Its lower part is held, and the cut bonds there are capped with H or OH. That potential chose which silanols to condense, and annealed the top, and r²SCAN+rVV10 then chose among several forms. Here its cell has 62 O, 29 Si, 12 H and C in all, on 1.45 nm², which makes 0.69 of the added species per nm². This is one patch of 1.5 nm² of one glass, whose sites differ from each other and from other patches'. It has strained small rings, and hollows about 5 Å deep. The clean face is metastable, as a rearranged form of a slab of 101 atoms lies about 1.6 eV lower in r²SCAN+rVV10.", "definition": "A binding energy is the energy that takes one electron out of that atom's core shell, with the other electrons relaxed and the nuclei held, as in the main line of an X-ray photoelectron spectrum (XPS). It counts from the clean face's vacuum level, with the substrate's own lines held where they are on the clean face, as spectra are aligned in practice. A measured spectrum counts from the sample's Fermi level, and so lies several eV lower, so it's the distances between the lines here, the substrate's included, that compare with one. A shift is this line less the other, so that a positive one is a higher binding energy. Its initial-state part is the change in the depth of the shell's Kohn–Sham level without a hole, and its final-state part is the rest, which is negative where the hole is better screened. Satellites, multiplets and vibrations are left out.", "method": "Plane-wave PAW DFT in VASP 6.6.1, in r²SCAN, HSE06 and PBEsol, all on that one structure, with a cutoff of 450 eV, real-space projectors, Gaussian smearing of 0.05 eV, the Γ point, and the Coulomb kernel cut off across the vacuum. The PAW files are O, Si_GW, H and C. Each energy is the difference of two self-consistent total energies, with and without the hole (ΔSCF). The hole is spherical and has no spin, and the rest of the core is frozen. The runs have no spin. The electron leaves the slab. Our own classical correction turns the thin slab, with a hole in every cell, into a thick solid with one hole. It treats the hole as a charge in a layered dielectric (after Komsa and Pasquarello, Phys. Rev. Lett. 110, 095505, 2013), whose permittivity is the slab's own answer to a field in r²SCAN. With a hole the bands' fillings are held, with few or no empty bands, so VASP's warnings of too few bands and of their order are expected. The energy is minimised until a step gains under 3 meV, or for at most 16 steps (twice, if those still gain over 30), in PBEsol from the ground state's orbitals, and then in each other functional from the last one's. That aims at the state which grows out of the ground state, though where the hole pulls an empty level down, electrons can drift into it. Charges are Bader's, from critic2, and count the hole's own. They're only a rough guide to a shift, since a hole makes its atom's basin swell, and the border between two atoms of one element moves easily. So a species' gain of Bader electrons overstates what the hole draws from the slab, most of all where its atom is bonded to the surface. A bond here is a distance within about 0.4 Å of the sum of two covalent radii.", "scale": "The calculation gives only differences, so each functional is made to match one measured line of each element, which no shift depends on: O 1s at 539.9 eV in H2O gas (as given by Ozaki et al., 2016); C 1s at 290.84 eV in CH4 gas (as given by Wang and Chong, 2025); Si 2p3/2 at 107.1 eV in SiH4 gas (our estimate from the 107.3 eV that Ozaki et al., 2016 give for Si 2p, which we take for the doublet's centre).", "known_errors": "Our lab check was on OH, water and small molecules on oxides, half of them on TiO₂. r²SCAN missed 14 measured shifts between two lines of one element in one sample by 0.30 eV on average, or 11% of their mean size (HSE06 by 0.31 eV and PBEsol by 0.29 eV), and by 1.1 at most, and had the right sign in 14 of the 14 of 0.2 eV or more. It missed 4 distances between lines of unlike elements by 0.34 eV on average, or 0.16% (HSE06 by 0.26 eV and PBEsol by 0.53 eV), and by 0.5 at most. That met our own marks. It had no case like this one, with such a species on this sort of substrate, so these values' errors may be larger. On the molecules by which we chose the PAW files, r²SCAN's shifts differed on average from those of all-electron PySCF, whose whole core relaxes, by 0.03 eV for O (2%; 8 molecules; 0.05 eV in the final-state part alone), 0.05 eV for C (1%; 10 molecules; 0.03 eV in the final-state part alone) and 0.18 eV for Si (7%; 6 molecules; 0.11 eV in the final-state part alone). In tests on a few insulators and semiconductors, a line moved by 0.03 eV on average and 0.16 at most with the holes twice as far apart, at the same coverage (21 holes, in PBEsol); by 0.03 eV on average and 0.10 at most with a thicker slab (9 holes, in PBEsol); by 0.01 eV on average and 0.08 at most with a finer k-mesh (15 holes, in PBEsol); by 0.03 eV on average and 0.13 at most with a cutoff of 600 eV and exact projectors (9 holes, in r²SCAN). Between our thin slabs of one compound, the distance of the substrate's own lines from each other varies by up to about 0.4 eV (0.7 in SrTiO₃). No shift of a surface species from a free molecule was checked against measurements, and such a one also has the error of the face's vacuum level. The lines are for this coverage, and include the field of the species in the other cells. In three PBEsol tests outside metals, a quarter of the coverage moved a line by 0.14 to 0.37 eV, or 14 to 27% of the species' change to the vacuum level. A line also depends on its structure: bonds 0.02 Å shorter moved one molecule's Hf 4f by 0.22 eV.", "substrate": {"about": "Its own lines are of a hole on one atom near the clean slab's middle, which is only 5 Å under its outermost atoms, moved by their initial-state shifts to the mean of that element's atoms there.", "binding_energy_eV": {"Si 2p3/2": {"r²SCAN": 108.86, "HSE06": 108.91, "PBEsol": 108.59}, "O 1s": {"r²SCAN": 538.2, "HSE06": 538.17, "PBEsol": 538.16}}, "standard_deviation_of_those_atoms'_levels_in_r²SCAN_eV": {"Si": 0.18, "O": 0.16}, "electronic_permittivity_in_the_slab's_middle_in_r²SCAN": 2.3, "change_of_the_vacuum_level_from_the_clean_face's_in_r²SCAN_eV": 0.14}, "lines": [{"line": "O 1s", "atom": "O1", "which_is": "O in CO2, bonded to C, and to Si of the surface", "atoms_like_it_with_itself": 1, "bond_lengths_ang": {"C": [1.35], "surface Si": [1.68]}, "hydrogen_bonds": ["accepted from O, 1.98 Å from the H"], "height_over_the_clean_face's_outermost_heavy_atom_ang": -1.0, "binding_energy_eV": {"r²SCAN": 539.53, "HSE06": 539.55, "PBEsol": 539.47}, "shifts": [{"from": "the substrate's own line", "eV": {"r²SCAN": 1.32, "HSE06": 1.38, "PBEsol": 1.31}, "initial-state_part_in_r²SCAN_eV": 1.24, "final-state_part_in_r²SCAN_eV": 0.08}, {"from": "free CO2's O bonded to C", "eV": {"r²SCAN": -1.91, "HSE06": -1.87, "PBEsol": -1.95}, "initial-state_part_in_r²SCAN_eV": -0.07, "final-state_part_in_r²SCAN_eV": -1.84}], "in_r²SCAN": {"bader_charge_without_and_with_the_hole_e": [-1.38, -0.78], "species'_gain_of_bader_electrons_with_the_hole": 0.3, "correction_for_the_hole's_images_already_included_eV": 2.2}}, {"line": "C 1s", "atom": "C2", "which_is": "C in CO2, bonded to 2 O, and to O of the surface", "atoms_like_it_with_itself": 1, "bond_lengths_ang": {"O": [1.2, 1.35], "surface O": [1.33]}, "height_over_the_clean_face's_outermost_heavy_atom_ang": -1.4, "doubt": "Its energy was slow to settle, probably as electrons drifted into a level that the hole pulls down. So every functional's value may include some or all of that transfer, and a measured line may be split, or lie higher. ", "binding_energy_eV": {"r²SCAN": 296.73, "HSE06": 297.01, "PBEsol": 296.43}, "shifts": [{"from": "free CO2's C bonded to 2 O", "eV": {"r²SCAN": -0.9, "HSE06": -0.9, "PBEsol": -0.95}, "initial-state_part_in_r²SCAN_eV": 1.25, "final-state_part_in_r²SCAN_eV": -2.15}], "in_r²SCAN": {"bader_charge_without_and_with_the_hole_e": [2.3, 1.02], "species'_gain_of_bader_electrons_with_the_hole": 0.82, "correction_for_the_hole's_images_already_included_eV": 2.18}}, {"line": "O 1s", "atom": "O3", "which_is": "O in CO2, bonded to C", "atoms_like_it_with_itself": 1, "bond_lengths_ang": {"C": [1.2]}, "height_over_the_clean_face's_outermost_heavy_atom_ang": -0.9, "binding_energy_eV": {"r²SCAN": 538.43, "HSE06": 538.42, "PBEsol": 538.38}, "shifts": [{"from": "the substrate's own line", "eV": {"r²SCAN": 0.22, "HSE06": 0.25, "PBEsol": 0.22}, "initial-state_part_in_r²SCAN_eV": 0.1, "final-state_part_in_r²SCAN_eV": 0.12}, {"from": "free CO2's O bonded to C", "eV": {"r²SCAN": -3.02, "HSE06": -3.0, "PBEsol": -3.05}, "initial-state_part_in_r²SCAN_eV": -1.22, "final-state_part_in_r²SCAN_eV": -1.8}], "in_r²SCAN": {"bader_charge_without_and_with_the_hole_e": [-1.2, -0.67], "species'_gain_of_bader_electrons_with_the_hole": 0.29, "correction_for_the_hole's_images_already_included_eV": 2.2}}, {"line": "O 1s", "atom": "O4", "which_is": "surface O bonded to Si, and to C of the species", "atoms_like_it_with_itself": 1, "bond_lengths_ang": {"Si": [1.67], "species C": [1.33]}, "height_over_the_clean_face's_outermost_heavy_atom_ang": -2.3, "binding_energy_eV": {"r²SCAN": 539.49, "HSE06": 539.49, "PBEsol": 539.42}, "shifts": [{"from": "the substrate's own line", "eV": {"r²SCAN": 1.29, "HSE06": 1.32, "PBEsol": 1.25}, "initial-state_part_in_r²SCAN_eV": 1.18, "final-state_part_in_r²SCAN_eV": 0.11}], "in_r²SCAN": {"bader_charge_without_and_with_the_hole_e": [-1.38, -0.78], "correction_for_the_hole's_images_already_included_eV": 2.14}}, {"line": "Si 2p3/2", "atom": "Si5", "which_is": "surface Si bonded to 3 O, and to O of the species", "atoms_like_it_with_itself": 1, "bond_lengths_ang": {"O": [1.58, 1.61, 1.62], "species O": [1.68]}, "height_over_the_clean_face's_outermost_heavy_atom_ang": -1.2, "binding_energy_eV": {"r²SCAN": 109.27, "HSE06": 109.33, "PBEsol": 109.01}, "shifts": [{"from": "the substrate's own line", "eV": {"r²SCAN": 0.41, "HSE06": 0.42, "PBEsol": 0.42}, "initial-state_part_in_r²SCAN_eV": 0.18, "final-state_part_in_r²SCAN_eV": 0.23}], "in_r²SCAN": {"bader_charge_without_and_with_the_hole_e": [3.23, 3.49], "correction_for_the_hole's_images_already_included_eV": 2.2}}], "agreement_of_the_functionals": {"shifts_whose_sign_they_agree_on": 7, "shifts_whose_sign_they_disagree_on": 0, "their_mean_span": "0.05 eV, or 4% of the shifts' mean size"}, "clean_face's_top_atoms'_binding_energies_in_r²SCAN_eV": ["O bonded to H and Si, 0.0 Å deep: 537.80", "O bonded to H and Si, 0.4 Å deep: 538.92", "Si bonded to 4 O, 1.7 Å deep: 108.88", "O bonded to 2 Si, 2.8 Å deep: 538.15"], "structure": {"about": "In Å, with z along the outward normal. The atoms with lines are numbered, and the rest of the species and the slab's nearest atoms follow.", "cell_ang": [[12.048, 0.0, 0.0], [-0.184, 12.041, 0.0], [0.0, 0.0, 21.0]], "atoms": ["O1 0.00 0.00 0.00", "C2 1.15 -0.63 -0.34", "O3 2.23 -0.33 0.10", "O4 0.91 -1.59 -1.23", "Si5 0.06 1.66 -0.21", "O -1.40 2.23 0.03", "O 0.57 1.84 -1.72", "O 1.10 2.36 0.81", "Si 1.96 -1.84 -2.51", "H -1.62 -1.11 -0.16", "H 1.87 1.81 1.01", "O 2.63 -0.42 -2.82", "O 1.08 -2.28 -3.77", "O 3.01 -3.00 -2.13", "O -2.51 -1.51 -0.20", "O -1.36 -1.52 -3.11", "Si 0.43 2.36 -3.24", "Si -2.98 2.40 -0.36", "Si -0.50 -2.57 -3.97", "H 1.60 4.51 0.66", "O 2.51 -4.23 0.15", "O 4.72 -2.63 -0.25", "O 5.06 -0.46 -1.89", "O 0.03 -4.86 -0.45", "Si 3.70 -3.73 -0.83"]}, "run_times": ["the ground state of a slab in VASP, in PBEsol and then r²SCAN and then HSE06, with its answer to a field (104 atoms): 834 s on 16 vCPUs (AMD EPYC).", "a core hole of a slab in VASP, in PBEsol and then r²SCAN and then HSE06, 5 runs (104 atoms): 337 to 639 s each on 16 vCPUs (AMD EPYC, Intel Xeon)."]}